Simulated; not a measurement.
{"formula": "CdSiAs2", "space_group": "I-42d", "property": "the electronic and static permittivities, Born charges and optical vibrations at Γ", "method": {"name": "the dielectric response, starting from the crystal as relaxed in r²SCAN+rVV10", "program": "our DFT code", "run_in": "r²SCAN+rVV10", "as_run": ["Our DFT code calculated the response to a field by perturbation theory in r²SCAN, and the vibrations at Γ from displacements in r²SCAN+rVV10, for the relaxed crystal."], "by_quantity": ["birefringence: r²SCAN, of the electrons alone, at long wavelengths; in size", "electronic permittivity: r²SCAN", "refractive index: r²SCAN, of the electrons alone, at long wavelengths"], "in_general": "Perturbation theory gives the electronic permittivity and, except in most magnets, the Born charges. Where it can't take the ground state's functional, another stands in. Harmonic vibrations give the ions' part. Against measurements, r²SCAN's electronic permittivity was typically 5% off (HSE06's 2%), at worst 31% high or 66% low, and the top frequency 3%. Across 120 crystals, r²SCAN's static permittivity was typically 4% off below 20, and 21% above. Our DFT code gives the electrons' response and force constants. A repeat uses VASP. Our own scripts take slopes where runs give only forces or Berry phases, impose symmetry and sum rules, find the modes, and apply Gonze and Lee's formulas.", "caveats": ["In our tests r²SCAN's ε∞ was 7% above measurement in GaAs, but 29% in Cu₂O, whose band edge has d states."]}, "notes": ["Our DFT code calculated the response to a field by perturbation theory in r²SCAN, and the vibrations at Γ from displacements in r²SCAN+rVV10, for the relaxed crystal."], "caution": "Some of these results are doubtful; see the notes after them.", "structure": {"cell": {"a": 5.897, "c": 10.887}, "sites": [["Cd", "4a", 0, 0, 0], ["Si", "4b", 0, 0, 0.5], ["As", "8d", 0.29, 0.25, 0.125]], "relaxed_in": "r²SCAN+rVV10", "starting_structure": "a calculated one from the Materials Project"}, "values": {"electronic_permittivity": "11.28 (in r²SCAN)", "static_permittivity": 13.6, "refractive_index": "3.359 (in r²SCAN)", "birefringence": "0.016 (in r²SCAN)", "lowest_optical_vibration_at_Γ_in_cm⁻¹": 49, "highest_vibration_at_Γ_without_the_longitudinal_shift_in_cm⁻¹": 390, "highest_vibration_at_Γ_with_the_longitudinal_shift_in_cm⁻¹": 404}, "notes_on_the_results": {"notes": ["Electronic permittivity ε∞, with the ions held: 11.32 in the plane of a and b and 11.21 along c, with a mean of 11.28. Well below the gap and above the vibrations, the mean gives a refractive index of 3.359, and the birefringence is 0.016, with the lower index for a field along c. In r²SCAN, whose gaps are usually too narrow, the least direct gap is only 1.15 eV, so the index and the figures that follow from it may be too large. In our tests r²SCAN's ε∞ was 7% above measurement in GaAs, but 29% in Cu₂O, whose band edge has d states.", "Born charges in e, as means over directions: Cd +2.14 (principal values +1.77, +2.32 and +2.32), Si +2.03, As −2.08 (principal values −2.30, −2.13 and −1.82).", "Static permittivity, with the ions free and the cell held: 13.8 in the plane of a and b and 13.2 along c, with a mean of 13.6. Of the 2.36 that the ions add to the mean, 0.53 comes from the vibration at 390 cm⁻¹ (kinetic energy 80% Si and 20% As), 0.44 from that at 116 cm⁻¹ (53% As, 31% Cd and 17% Si) and 0.43 from that at 181 cm⁻¹ (57% As and 34% Cd). The lowest vibration that adds 0.1 or more is at 83 cm⁻¹ (42% Cd, 40% As and 18% Si), and adds 0.13. The polar vibrations' mean frequency, weighted by what each adds and taken over inverse squares, is 166 cm⁻¹. That leaves out those under 83 cm⁻¹, which together add only 0.08.", "Optical vibrations at Γ, without the longitudinal shift, in cm⁻¹: 49* (×2), 77, 83*, 116* (×2), 181* (×2), 185, 197* (×2), 197, 203*, 216, 224, 373*, 373* (×2), 385, 390* (×2). Those marked * are infrared-active. The lowest one's kinetic energy is 63% Cd and 35% As, and the highest one's 80% Si and 20% As. With the field that a long polar wave brings, the highest frequency in any direction is 404 cm⁻¹."], "on_the_method": {"caveats": ["In r²SCAN, whose gaps are usually too narrow, the least direct gap is only 1.15 eV, so the index and the figures that follow from it may be too large."]}}, "run_times": {"this_calculation": ["Our DFT code, r²SCAN+rVV10 finite-difference Γ-point phonons with their ground state (8 atoms, 147 k-points): 2.1 min on 16 vCPUs (Intel Xeon).", "Our DFT code, r²SCAN DFPT permittivity and Born charges with their ground state (8 atoms, 147 k-points, further k-points of its own for the field's response): 32 s on 16 vCPUs (Intel Xeon).", "Together these used 42 vCPU-minutes."]}}